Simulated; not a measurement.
{"formula": "AgAuIn2S4", "space_group": "I-42m", "property": "electric field gradients and quadrupole couplings", "method": {"name": "r²SCAN+rVV10", "program": "dft", "known_error": "These runs use's own PAW data, which differ from the ground state's."}, "notes": ["The gradients are for atoms at rest. Vzz is the tensor's principal value of largest size. A coupling is the size of eQVzz/h, for the isotope's tabulated quadrupole moment Q (Stone, IAEA, INDC(NDS)-0833, 2021).", "Spin–orbit coupling is left out, which can move the gradients at and beside Au and In. In our tests it moved some heavy elements' by next to nothing, and Bi's in Bi₂Se₃ by over half.", "The remaining notes are on the crystal's structure and ground state.", "The ground state's two gaps alone don't show whether spin–orbit coupling has inverted the bands.", "r²SCAN+rVV10 puts Cu's and Ag's filled d levels too high, so such a compound's gap is typically 0.6 to 1.1 eV too narrow, and can close."], "structure": {"cell": {"a": 5.677, "c": 11.906}, "sites": [["Ag", "2a", 0, 0, 0], ["Au", "2b", 0, 0, 0.5], ["In", "4d", 0, 0.5, 0.25], ["S", "8i", 0.2477, 0.2477, 0.3729]], "relaxed_in": "r²SCAN+rVV10", "starting_structure": "a calculated one from the Alexandria database"}, "values": {"sites": {"Ag": {"Vzz_1e21_V_per_m2": -3.64, "asymmetry": 0.0}, "Au": {"Vzz_1e21_V_per_m2": -7.44, "asymmetry": 0.0, "Vzz_axis": "along c", "isotope": "197Au", "quadrupole_coupling_size_MHz": 98.4, "highest_NQR_line_MHz": 49.2}, "In": {"Vzz_1e21_V_per_m2": 2.18, "asymmetry": 0.0, "isotope": "115In", "quadrupole_coupling_size_MHz": 40.6, "highest_NQR_line_MHz": 6.77}, "S": {"Vzz_1e21_V_per_m2": -7.22, "asymmetry": 0.49, "isotope": "33S", "quadrupole_coupling_size_MHz": 12.1, "highest_NQR_line_MHz": 6.3}}}, "ground_state": {"method": "r²SCAN+rVV10", "program": "dft", "energy_above_hull_meV_per_atom": 94, "magnetic_order": "none"}, "notes_on_the_results": {"notes": ["By Löwdin's projections in the DFT code, Au's d orbitals hold 9.79 electrons, and dxy + dx²−y² − (dxz + dyz)/2 − dz² is −0.01, with z along the axis of Vzz. These counts move charge from anions to cations, so they compare only between sites with like neighbours, and to about 0.03 electron. A positive imbalance makes Vzz more positive, but uneven p orbitals, which aren't counted, often outweigh it.", "The gradient at Au is less sure than the known error says. Those of linear gold(I) were 11 to 38% too small, and those of square-planar gold(III) up to 1.9 mm/s off, most of all where the measured one is near zero."]}, "run_times": {"this_property": ["r²SCAN+rVV10 single point with electric field gradients (8 atoms, 200 k-points): 22 s on 4 vCPUs (Intel Xeon).", "r²SCAN+rVV10 single point (8 atoms, 200 k-points): 20 s on 4 vCPUs (AMD EPYC).", "Together these used 2.8 vCPU-minutes."]}}